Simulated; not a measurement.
{"formula": "Sr2ZnP2", "space_group": "Cmc2_1", "property": "point defect", "of": {"defect": "P on Zn's site"}, "method": {"name": "r²SCAN+rVV10 supercell at one k-point, searched from several starting structures in PBEsol, corrected for its size, and set against HSE06's band edges", "program": "VASP 6.6.1, with our DFT code for the band edges and the permittivity, and pydefect 0.10.1 for the correction"}, "notes": ["Charges from +3 to −3 were calculated, in a supercell of 50 atoms whose images lie 11.1 Å apart. There, at one mean-value k-point, away from Γ, VASP relaxed 27 defect structures with PBEsol, and then, with r²SCAN+rVV10, the best at each charge that the defect held. A relaxation stops, often at its first step in the second functional, once it is predicted to gain under 4 meV more in the first or 8 meV in the second, and that gain is counted. One that runs out of steps may have up to 50 meV left. The size correction (after Kumagai and Oba) uses a static permittivity of 14.3 to 18.2 by axis.", "The remaining notes are on the crystal's structure and ground state.", "The gap in r²SCAN+rVV10 is typically 20 to 30% too narrow, by our tests."], "caution": "Some of these results are doubtful; see the notes after them.", "structure": {"cell": {"a": 4.197, "b": 16.093, "c": 7.395}, "sites": [["Sr", "4a", 0, 0.0348, 0], ["Sr", "4a", 0, 0.2064, 0.3281], ["Zn", "4a", 0, 0.4054, 0.1412], ["P", "4a", 0, 0.165, 0.7215], ["P", "4a", 0, 0.4385, 0.7982]], "relaxed_in": "r²SCAN+rVV10", "starting_structure": "a calculated one from the Alexandria database"}, "values": {"host_band_gap_eV": 1.54, "stable_charges": [2, 1, 0, -1, -3], "further_charges_may_be_stable": true, "transition_levels": [{"charges": "+2/+1", "above_valence_band_eV": 0.14, "below_conduction_band_eV": 1.4}, {"charges": "+1/0", "above_valence_band_eV": 0.58, "below_conduction_band_eV": 0.96}, {"charges": "0/-1", "above_valence_band_eV": 0.62, "below_conduction_band_eV": 0.93}, {"charges": "-1/-3", "above_valence_band_eV": 1.4, "below_conduction_band_eV": 0.15}], "formation_energy_with_fermi_level_at_valence_band_top_eV": {"+3": 1.1, "+2": 1.09, "+1": 1.24, "0": 1.82, "-1": 2.43, "-2": 3.9, "-3": 5.23}, "formation_energy_with_fermi_level_in_mid_gap_eV": 1.66, "growth_for_these_energies": {"favours_the_defect": "most", "chemical_potentials_from_elements_at_0_K_eV": {"P": -0.57, "Zn": -0.56}, "in_equilibrium_with": ["solid SrP from the Materials Project", "solid Sr₃Zn₂P₄ from Alexandria"]}, "opposite_growth": {"chemical_potentials_from_elements_at_0_K_eV": {"P": -1.8, "Zn": -0.16}, "in_equilibrium_with": ["solid Sr₄Zn₅₁ from the Materials Project", "solid Sr₃P₂ from the Materials Project"], "adds_to_formation_energy_eV": 1.62}, "unpaired_electrons": {"+2": 1, "+1": 0, "0": 1, "-1": 0, "-3": 0}, "capture_of_a_carrier": {"charge_before": 0, "captures": "electron", "zero_phonon_line_eV": 0.93, "relaxation_energy_eV": 0.4, "mean_phonon_energy_meV": 25, "huang_rhys_factor": 16.1, "classical_barrier_to_nonradiative_capture_eV": 0.17, "emission_peak_if_radiative_eV": 0.53, "emission_width_at_300_K_eV": 0.35}}, "ground_state": {"method": "r²SCAN+rVV10", "program": "our DFT code", "energy_above_hull_meV_per_atom": 0, "magnetic_order": "none"}, "notes_on_the_results": {"notes": ["Aligned by the mean electrostatic potential, HSE06's valence-band top lies 0.28 eV below r²SCAN+rVV10's, and its conduction-band bottom 0.13 eV above r²SCAN+rVV10's, whose gap is 1.13 eV with the supercell's settings. Unless it is said below, a deep level stays put while those edges move, so its depth changes by that edge's shift.", "The level (−1/−3) takes more than one electron at once, but there the charge −2 lies 0.07 eV higher, so near that a negative U isn't shown.", "At a charge of +2, with one unpaired electron and 55% of the atoms' spin on two P, it has 3 P at 2.20 to 2.25 Å, where Zn had 4 P at 2.46 to 2.77 Å (of which 1 P is now 3.36 Å away), and lies 0.3 Å off the site. At a charge of +1, it has 3 P at 2.23 to 2.32 Å, where Zn had 4 P at 2.46 to 2.77 Å (of which 1 P is now 3.51 Å away), and lies 0.4 Å off the site. At a charge of 0, with one unpaired electron and 57% of the atoms' spin on two P, it has 2 P at 2.23 Å, where Zn had 4 P at 2.46 to 2.77 Å (of which 2 P are now 2.98 to 3.89 Å away), and lies 0.9 Å off the site. At a charge of −1, it has 2 P at 2.26 to 2.29 Å, where Zn had 4 P at 2.46 to 2.77 Å (of which 2 P are now 3.19 to 3.78 Å away), and lies 0.8 Å off the site. At a charge of −3, it has 1 P at 2.20 Å, where Zn had 4 P at 2.46 to 2.77 Å (of which 3 P are now 3.08 to 3.66 Å away), and lies 0.9 Å off the site.", "At a charge of +3 it or the atoms near it can rearrange, but the best such structure that was found misses being stable by 0.01 eV where it comes nearest: it has 4 P at 2.24 to 2.28 Å, where Zn had 4 P at 2.46 to 2.77 Å.", "At a charge of 0 the defect can capture an electron from the conduction-band bottom, which frees 0.93 eV. The atoms then move, by 3.2 amu^½ Å in mass-weighted distance, and give 0.40 eV to phonons, so the emission peaks at 0.53 eV. Of that relaxation, 0.12 eV is the correction for the cell's size, mostly for the ions' polarisation beyond it. The motion and its forces are only those within the cell. By the forces that set off that motion, the phonons' mean energy is 25 meV, and so the Huang–Rhys factor is 16. That makes the band 0.23 eV wide at half its height in the cold, and 0.35 eV at 300 K. The two states' parabolas cross 0.17 eV up, which is the classical barrier to capture without light. Any error in HSE06's gap passes into these energies. Stiff modes rule the phonons' mean energy, so the Huang–Rhys factor is a lower bound. In our tests in GaN, this method's emission peaks were 0.15 to 0.9 eV too low.", "That near the valence-band top, and at so high a charge, (+2/+1) may not lie in the gap at all, given the error of the correction for the cell's size. That near the conduction-band bottom, and at so high a charge, (−1/−3) may not lie in the gap at all, given the error of the correction for the cell's size.", "The level (+2/+1) lies inside r²SCAN's own valence band, and would leave the gap if it moved with that edge to HSE06's. The charge 0 is stable by only 0.02 eV, which is within this method's error, so it may not be stable at all. Only the nearest neighbours are listed, so longer bonds may be left out."], "on_the_method": {"known_error": "This sort of defect wasn't checked systematically, but donors' levels deeper than 0.1 eV were 0.4 eV from measured ones on average, and anion vacancies' 0.6 eV; formation energies were 0.5 eV off for Schottky and Frenkel pairs, nearly all in halides, and a like calculation of neutral oxygen vacancies was 0.8 eV off."}}, "run_times": {"this_property": ["Our DFT code, r²SCAN single point, 2 runs (10 atoms): 15 s (160 k-points) and 18 s (48 k-points) on 4 vCPUs (AMD EPYC).", "Our DFT code, r²SCAN single point with band energies, 2 runs (10 atoms, 48 k-points): 11 s (bands at 8 k-points) and 24 s (bands at 66 k-points) on 4 vCPUs (AMD EPYC).", "Our DFT code, HSE06 single point (10 atoms, 80 k-points): 48 s on 16 vCPUs (AMD EPYC).", "Our DFT code, r²SCAN single point with band energies (10 atoms, 80 k-points, bands at 4 k-points): 19 s on 4 vCPUs (Intel Xeon).", "Our DFT code, r²SCAN DFPT Γ-point phonons, permittivity and Born charges with their ground state (10 atoms, 120 k-points, 540-point k-mesh for the density and further k-points of its own for the field's response): 68 s on 16 vCPUs (AMD EPYC).", "pydefect, finite-size charge corrections, 41 runs: 1 to 3 s each on 4 vCPUs, summing to 87 s.", "Its runs, timed or not, include those on the perfect crystal, and any on an element, but not those behind its hull of competing phases."]}}